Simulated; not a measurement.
{"formula": "YAg(SeO4)2", "space_group": "R-3", "property": "electronic permittivity and Born charges", "method": {"name": "HSE06 perturbation theory, with the ions held, on the structure from r²SCAN", "program": "dft", "known_error": "In our tests of HSE06 on 19 crystals without moments, the electronic permittivity was typically 2% from the measured one, and at worst 35% too low."}, "notes": ["The indices and the reflectance, at normal incidence, hold well below the gap and above the vibrations, and the polarisability is by Clausius and Mossotti's relation. A single permittivity is a mean over directions, and the single index and the reflectance follow from the mean electronic permittivity. The principal indices are listed lowest first, and the birefringence is their spread.", "Tensors have x along a and y in the plane of a and b, and a Born tensor is that of the atom at its site's listed position, with a row for each direction of the field. An element's sites are numbered in the structure's order.", "The remaining notes are on the crystal's structure and ground state.", "r²SCAN puts Cu's and Ag's filled d levels too high, so such a compound's gap is typically 0.8 to 1.5 eV too narrow, and can close."], "caution": "Some of these results are doubtful; see the notes after them.", "values": {"electronic_permittivity": 3.06, "refractive_index": 1.75, "principal_refractive_indices": [1.744, 1.753, 1.753], "birefringence": 0.009, "reflectance_below_the_gap": 0.074, "electronic_polarisability_Å3_per_formula_unit": 16.3, "electronic_permittivity_tensor": [[3.07, 0, 0], [0, 3.07, 0], [0, 0, 3.04]], "born_charges_e": [{"site": "Ag", "mean": 1.48, "tensor": [[1.55, 0.05, 0], [-0.05, 1.55, 0], [0, 0, 1.33]]}, {"site": "Y", "mean": 4.2, "tensor": [[4.07, -0.69, 0], [0.69, 4.07, 0], [0, 0, 4.45]]}, {"site": "Se", "mean": 3.58, "tensor": [[3.65, 0.29, 0], [-0.29, 3.65, 0], [0, 0, 3.43]]}, {"site": "O1", "mean": -1.29, "tensor": [[-1.15, -0.03, 0], [0.03, -1.15, 0], [0, 0, -1.57]]}, {"site": "O2", "mean": -1.71, "tensor": [[-1.25, 0.21, -0.05], [0.17, -2.29, 0.8], [0.06, 0.65, -1.59]]}]}, "structure": {"cell": {"a": 5.141, "c": 21.967}, "sites": [["Ag", "3a", 0, 0, 0], ["Y", "3b", 0, 0, 0.5], ["Se", "6c", 0, 0, 0.2552], ["O", "6c", 0, 0, 0.3287], ["O", "18f", -0.0066, 0.2972, 0.228]], "relaxed_in": "r²SCAN", "starting_structure": "a calculated one from the Alexandria database"}, "ground_state": {"method": "r²SCAN", "program": "dft", "energy_above_hull_meV_per_atom": 50, "magnetic_order": "none"}, "notes_on_the_results": {"notes": ["The structure's stability wasn't tested in HSE06. In r²SCAN a vibration at Γ is imaginary, at 42i cm⁻¹."]}, "run_times": {"this_property": ["HSE06 single point (12 atoms, 25 k-points): 9 s on 16 vCPUs (Intel Xeon).", "HSE06 DFPT permittivity and Born charges with their ground state (12 atoms, 25 k-points, further k-points of its own for the field's response): 45 s on 16 vCPUs (Intel Xeon).", "Together these used 14 vCPU-minutes."]}}